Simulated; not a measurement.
{"series": "one dangling bond's passivants (at H126, a dangling bond on Si, backed by three Si) in a stack of Al₂O₃ on Si(001), by the passivant", "what_changes": "the passivant", "about": "These values are gathered from the members' own records, and the series may have further members that aren't given here. A pair of members is compared in the methods that have both. The methods disagree on it if two put it in opposite orders, each by more than any stated margin, and it's otherwise too close to tell if one is within that margin. Signs are counted likewise. A percentage is null where the mean size is within the margin. Agreement between methods doesn't show that they're right.", "quantities": [{"quantity": "the binding energy against the free atoms or radicals, in eV, with the Fermi level at mid-gap in Si", "methods_and_checks": ["Plane-wave PAW DFT, with waves that fade out about a cutoff of 510 eV and end at 561, the one k-point (¼, ¼, ¼) and 0.01 eV of Gaussian smearing. The meta-GGA r²SCAN and the screened hybrid HSE06 each relaxed all the atoms, at a fixed lattice. The learned potential PET-MAD proposed the forms. Each defect is in its lowest held charge, and a group such as OH is whole unless a note says otherwise. A layer's band edges are calculated apart, in the same functional on a k-mesh, and lined up by the potential at its inner atoms. They are the bulk material's, and lack a thin layer's confinement, though a monolayer's are those of the lone sheet. A crystal's have r²SCAN's shift from spin–orbit coupling, which nothing else has, and a glass's lie in the tails of its bands. Against 10 measured activation energies of H₂'s reaction with dangling bonds and of the H's loss, with zero-point terms, HSE06 was 0.35 eV off on average (16% of their size). That missed our marks, but beat predicting no change between like cases. The others' mean misses were: HISS 0.36 eV (17%), r²SCAN 0.39 eV (18%). At the Si and Ge of a channel, its barriers counted from H₂ in the gas were on average 0.33 eV too low (21%), and its energies to free an H atom 0.48 eV too high (18%). Some of the measured barriers count from H₂ dissolved in the oxide, which could move that first error by 0.1 eV (6%) either way. Those are all in Si, SiGe, SiC or SiO₂, and no other material's, passivant's or step's energy was checked. r²SCAN's anharmonic X–H stretches were on average 2.6% from 12 measured ones, some of them on free surfaces. That failed our check, as it did no better between like cases than predicting no change. Against 10 measured levels of dangling bonds at Si and SiC under SiO₂, HSE06 was 0.58 eV off on average (28% of the gap). That failed our check, as it did no better between like cases than predicting no change. On Si its +1/0 levels were on average 0.31 eV too low (28%), and its 0/−1 levels 0.13 eV too high (12%). On SiC those of a C adatom over a second-layer C, which may not be the measured centre, were 2.01 eV too high (62%). Against 46 measured levels of main-group defects in bulk crystals, placed in the middle of such stacks' channels, HSE06 gave a value for 43, and was 0.13 eV off on average (7% of the gap). That missed our marks, but beat predicting no change between like cases. Against 24 measured levels of transition metals placed likewise, HSE06 was 0.18 eV off on average (13% of the gap). That passed our check. Against 9 measured levels in insulators, which are less surely assigned, HSE06 gave a value for 7, and was 0.54 eV off on average (8% of the insulator's calculated gap), mostly too low. That missed our marks, but beat predicting no change between like cases. Against 36 measured valence offsets at insulators, HSE06 was 0.73 eV off on average (36% of their size), mostly too low. That missed our marks, but beat predicting no change between like cases. HSE06's isotropic hyperfine couplings were a median of 22% from 9 measured ones. That missed our marks, but beat predicting no change between like cases. For Al₂O₃ on Si(001), the HSE06 barrier for holes from Si into amorphous Al₂O₃, as a mean over its interfaces, is 0.44 eV (14%) under the median of 4 laboratories' measurements, which span 0.8 eV. For Al₂O₃ on Si(001), the HSE06 barrier for electrons from the valence edge of Si into amorphous Al₂O₃, as a mean over its interfaces, is 0.74 eV (22%) under the median of 2 laboratories' measurements. On Al₂O₃ on Si(001): The disorder of so small a cell leaves a built-in field of about 0.7 V/nm in the film, in HSE06, which shifts its levels with depth."], "members": [{"member": "Cl", "note": "The stack was built round an H atom at this site, so a larger passivant may have less room than one that was there as the insulator grew.", "HSE06": 4.04, "HISS": 4.08, "r²SCAN": 4.2}, {"member": "F", "note": "The stack was built round an H atom at this site, so a larger passivant may have less room than one that was there as the insulator grew.", "HSE06": 5.77, "HISS": 5.87, "r²SCAN": 5.9}, {"member": "H", "HSE06": 3.47, "HISS": 3.53, "r²SCAN": 3.49}, {"member": "OH", "note": "The stack was built round an H atom at this site, so a larger passivant may have less room than one that was there as the insulator grew.", "HSE06": 4.82, "HISS": 4.89, "r²SCAN": 4.93}], "agreement": {"margin": 0.05, "all methods": {"on_each_member's_sign": {"agree": 4, "disagree": 0}, "on_each_pair's_order": {"agree": 6, "disagree": 0}}, "HISS against HSE06": {"on_each_member's_sign": {"agree": 4, "disagree": 0}, "on_each_pair's_order": {"agree": 6, "disagree": 0}, "mean_difference": 0.0675, "mean_absolute_difference_as_percent_of_the_mean_size": 1.5, "mean_absolute_difference_in_changes_between_members_as_percent_of_their_mean_size": 2.5}, "r²SCAN against HSE06": {"on_each_member's_sign": {"agree": 4, "disagree": 0}, "on_each_pair's_order": {"agree": 6, "disagree": 0}, "mean_difference": 0.105, "mean_absolute_difference_as_percent_of_the_mean_size": 2.3, "mean_absolute_difference_in_changes_between_members_as_percent_of_their_mean_size": 5.7}}}, {"quantity": "the energy that passivation takes up, in eV, with atoms exchanged with their elements and the Fermi level at mid-gap in Si", "methods_and_checks": ["Plane-wave PAW DFT, with waves that fade out about a cutoff of 510 eV and end at 561, the one k-point (¼, ¼, ¼) and 0.01 eV of Gaussian smearing. The meta-GGA r²SCAN and the screened hybrid HSE06 each relaxed all the atoms, at a fixed lattice. The learned potential PET-MAD proposed the forms. Each defect is in its lowest held charge, and a group such as OH is whole unless a note says otherwise. A layer's band edges are calculated apart, in the same functional on a k-mesh, and lined up by the potential at its inner atoms. They are the bulk material's, and lack a thin layer's confinement, though a monolayer's are those of the lone sheet. A crystal's have r²SCAN's shift from spin–orbit coupling, which nothing else has, and a glass's lie in the tails of its bands. Against 10 measured activation energies of H₂'s reaction with dangling bonds and of the H's loss, with zero-point terms, HSE06 was 0.35 eV off on average (16% of their size). That missed our marks, but beat predicting no change between like cases. The others' mean misses were: HISS 0.36 eV (17%), r²SCAN 0.39 eV (18%). At the Si and Ge of a channel, its barriers counted from H₂ in the gas were on average 0.33 eV too low (21%), and its energies to free an H atom 0.48 eV too high (18%). Some of the measured barriers count from H₂ dissolved in the oxide, which could move that first error by 0.1 eV (6%) either way. Those are all in Si, SiGe, SiC or SiO₂, and no other material's, passivant's or step's energy was checked. r²SCAN's anharmonic X–H stretches were on average 2.6% from 12 measured ones, some of them on free surfaces. That failed our check, as it did no better between like cases than predicting no change. Against 10 measured levels of dangling bonds at Si and SiC under SiO₂, HSE06 was 0.58 eV off on average (28% of the gap). That failed our check, as it did no better between like cases than predicting no change. On Si its +1/0 levels were on average 0.31 eV too low (28%), and its 0/−1 levels 0.13 eV too high (12%). On SiC those of a C adatom over a second-layer C, which may not be the measured centre, were 2.01 eV too high (62%). Against 46 measured levels of main-group defects in bulk crystals, placed in the middle of such stacks' channels, HSE06 gave a value for 43, and was 0.13 eV off on average (7% of the gap). That missed our marks, but beat predicting no change between like cases. Against 24 measured levels of transition metals placed likewise, HSE06 was 0.18 eV off on average (13% of the gap). That passed our check. Against 9 measured levels in insulators, which are less surely assigned, HSE06 gave a value for 7, and was 0.54 eV off on average (8% of the insulator's calculated gap), mostly too low. That missed our marks, but beat predicting no change between like cases. Against 36 measured valence offsets at insulators, HSE06 was 0.73 eV off on average (36% of their size), mostly too low. That missed our marks, but beat predicting no change between like cases. HSE06's isotropic hyperfine couplings were a median of 22% from 9 measured ones. That missed our marks, but beat predicting no change between like cases. For Al₂O₃ on Si(001), the HSE06 barrier for holes from Si into amorphous Al₂O₃, as a mean over its interfaces, is 0.44 eV (14%) under the median of 4 laboratories' measurements, which span 0.8 eV. For Al₂O₃ on Si(001), the HSE06 barrier for electrons from the valence edge of Si into amorphous Al₂O₃, as a mean over its interfaces, is 0.74 eV (22%) under the median of 2 laboratories' measurements. On Al₂O₃ on Si(001): The disorder of so small a cell leaves a built-in field of about 0.7 V/nm in the film, in HSE06, which shifts its levels with depth."], "members": [{"member": "Cl", "note": "The stack was built round an H atom at this site, so a larger passivant may have less room than one that was there as the insulator grew.", "HSE06": -2.73, "HISS": -2.88, "r²SCAN": -2.91}, {"member": "F", "note": "The stack was built round an H atom at this site, so a larger passivant may have less room than one that was there as the insulator grew.", "HSE06": -4.99, "HISS": -5.22, "r²SCAN": -5.05}, {"member": "H", "HSE06": -1.21, "HISS": -1.27, "r²SCAN": -1.16}, {"member": "N in place of the Si", "HSE06": -0.91, "HISS": -0.87, "r²SCAN": -0.98}, {"member": "OH", "note": "The stack was built round an H atom at this site, so a larger passivant may have less room than one that was there as the insulator grew.", "HSE06": -4.43, "HISS": -4.66, "r²SCAN": -4.48}, {"member": "P in place of the Si", "HSE06": -1.49, "HISS": -1.51, "r²SCAN": -1.44}], "agreement": {"margin": 0.05, "all methods": {"on_each_member's_sign": {"agree": 6, "disagree": 0}, "on_each_pair's_order": {"agree": 15, "disagree": 0}}, "HISS against HSE06": {"on_each_member's_sign": {"agree": 6, "disagree": 0}, "on_each_pair's_order": {"agree": 15, "disagree": 0}, "mean_difference": -0.108, "mean_absolute_difference_as_percent_of_the_mean_size": 4.6, "mean_absolute_difference_in_changes_between_members_as_percent_of_their_mean_size": 6.6}, "r²SCAN against HSE06": {"on_each_member's_sign": {"agree": 6, "disagree": 0}, "on_each_pair's_order": {"agree": 15, "disagree": 0}, "mean_difference": -0.0433, "mean_absolute_difference_as_percent_of_the_mean_size": 2.9, "mean_absolute_difference_in_changes_between_members_as_percent_of_their_mean_size": 4.9}}}]}